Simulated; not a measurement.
{"formula": "Sr3CeNp2N6", "space_group": "C2/m", "property": "electric field gradients and quadrupole couplings", "method": {"name": "r²SCAN", "program": "dft", "known_error": "In our tests on 74 crystals, none a known magnet or with a U, 83 quadrupole couplings lay typically 10% from the measured ones, but small ones can be far off, and in four salts with nearly degenerate d orbitals Fe's Mössbauer splittings were mostly 1.6 to 3 times too large."}, "notes": ["The gradients are for atoms at rest. Vzz is the tensor's principal value of largest size. A coupling is the size of eQVzz/h, for the isotope's tabulated quadrupole moment Q (Stone, IAEA, INDC(NDS)-0833, 2021). A site's number counts its element's sites in the structure's order.", "Spin–orbit coupling is left out, which can move the gradients at and beside Ce and Np. In our tests it moved some heavy elements' by next to nothing, and Bi's in Bi₂Se₃ by over half.", "The gradients are those of the magnetic state, whose order, uneven filling of the orbitals or slight distortion can give a site a gradient or an asymmetry that the structure's symmetry forbids. Where it makes a site's atoms differ, the largest is given. An NQR line leaves out the hyperfine field of that order, which would split it.", "The remaining notes are on the crystal's structure and ground state.", "A partly filled 5f shell has several states in r²SCAN, and a calculation can end in one that is up to 0.1 eV per atom above the lowest, with another gap and another ranking of the magnetic orders.", "The ground state's moments on neptunium are the spins alone, without the orbital moments that spin–orbit coupling brings. The real moments on neptunium, and their order, may be quite different, or they may vanish.", "r²SCAN puts the filled 5f levels of neptunium too high and the empty ones too low, so the real gap may be much wider than r²SCAN's.", "The ground state's two gaps alone don't show whether spin–orbit coupling has inverted the bands.", "With spin–orbit coupling a gap in r²SCAN is usually too narrow, unless the bands are inverted, so it needn't be nearer the real one than the gap without.", "r²SCAN can choose the wrong magnetic order, or give one to a crystal that really has none."], "structure": {"cell": {"a": 15.858, "b": 3.615, "c": 7.286, "beta": 103.98}, "sites": [["Sr", "2a", 0, 0, 0], ["Sr", "4i", 0.3333, 0, 0.6668], ["Ce", "2c", 0, 0, 0.5], ["Np", "4i", 0.3331, 0, 0.1664], ["N", "4i", 0.1584, 0, 0.6114], ["N", "4i", 0.1775, 0, 0.058], ["N", "4i", 0.488, 0, 0.2708]], "relaxed_in": "r²SCAN", "starting_structure": "a calculated one from the Alexandria database"}, "values": {"sites": {"Sr1": {"Vzz_1e21_V_per_m2": -6.79, "asymmetry": 0.16, "isotope": "87Sr", "quadrupole_coupling_size_MHz": 50.1, "highest_NQR_line_MHz": 8.33}, "Sr2": {"Vzz_1e21_V_per_m2": -6.29, "asymmetry": 0.07, "isotope": "87Sr", "quadrupole_coupling_size_MHz": 46.4, "highest_NQR_line_MHz": 7.73}, "Ce": {"Vzz_1e21_V_per_m2": null}, "Np": {"Vzz_1e21_V_per_m2": null}, "N1": {"Vzz_1e21_V_per_m2": 0.67, "asymmetry": 0.08, "Vzz_axis": "at 57° to its shortest bond (to Np)", "isotope": "14N", "quadrupole_coupling_size_MHz": 0.333, "highest_NQR_line_MHz": 0.256}, "N2": {"Vzz_1e21_V_per_m2": 0.72, "asymmetry": 0.14, "Vzz_axis": "at 64° to its shortest bond (to Np)", "isotope": "14N", "quadrupole_coupling_size_MHz": 0.354, "highest_NQR_line_MHz": 0.278}, "N3": {"Vzz_1e21_V_per_m2": 0.87, "asymmetry": 0.03, "Vzz_axis": "at 62° to its shortest bond (to Np)", "isotope": "14N", "quadrupole_coupling_size_MHz": 0.431, "highest_NQR_line_MHz": 0.327}}}, "ground_state": {"method": "r²SCAN", "program": "dft", "energy_above_hull_meV_per_atom": 3, "magnetic_order": "antiferromagnetic"}, "notes_on_the_results": {"notes": ["In 10²¹ V/m², Vzz comes out as +18.6 (asymmetry 0.13) at Ce and +43.2 (asymmetry 0.02) at Np. That isn't given as a value, since the f shell may be partly filled, and this calculation can't be relied on for which of its orbitals are filled.", "By Löwdin's projections, N1's p orbital along the axis of Vzz holds 1.36 electrons, and the two across it 1.37 each on average; N2's p orbital along the axis of Vzz holds 1.36 electrons, and the two across it 1.37 each on average; N3's p orbital along the axis of Vzz holds 1.35 electrons, and the two across it 1.37 each on average. These counts move charge from anions to cations, so they compare only between sites with like neighbours, and to about 0.03 electron. In our tests an imbalance of under 0.2 electron followed the gradient poorly.", "The remaining notes are on the crystal's structure and ground state.", "Against the structure on which the magnetic orders were first compared, the lowest one's relaxation shifts atoms by up to 0.05 Å."]}, "run_times": {"this_property": ["r²SCAN single point with electric field gradients (24 atoms, 96 k-points, spin-polarised): 19 min on 16 vCPUs (Intel Xeon).", "r²SCAN single point (24 atoms, 96 k-points, spin-polarised): 21 min on 16 vCPUs (Intel Xeon).", "Together these used 11 vCPU-hours."]}}